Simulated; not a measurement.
{"title": "Selective deposition: MoO₂Cl₂ [dichlorodioxomolybdenum] on a layer of the inhibitor aniline on amorphous TiO₂ with 4.1 OH per nm²", "layer": {"each_molecule_binds_by": "aniline + OH* → C₆H₆N* + H₂O", "molecules_in_the_full_cell": 4, "molecules_per_nm2": 2.7, "note": "The layer is taken as given here, whether or not it would form and last at a process's temperature."}, "notation": "A star marks what is bound to the surface, and an inhibitor's group is written as its formula in square brackets.", "series": [{"series": "Selective deposition: MoO₂Cl₂ [dichlorodioxomolybdenum] on a layer of aniline on each surface", "what_changes": "the surface"}, {"series": "Selective deposition: each precursor on a layer of aniline on amorphous TiO₂ with 4.1 OH per nm²", "what_changes": "the precursor"}, {"series": "Selective deposition: MoO₂Cl₂ [dichlorodioxomolybdenum] on a layer of each inhibitor on amorphous TiO₂ with 4.1 OH per nm²", "what_changes": "the inhibitor"}], "method": {"slab": "The slab is a free film of fixed area, which a learned potential quenched from the melt and r²SCAN+rVV10 relaxed. Its lower part is held, and its back is bare. r²SCAN+rVV10 chose the places of three split water molecules on top, and found none of the potential's annealed forms lower. Learned potentials proposed the layer's packing. For this record DFT relaxed all but the 47 held atoms of the slab's 161 (Ti₃₆C₂₄H₂₆N₄O₇₁), in a periodic cell of 13.00 by 13.00 Å at 120° (1.46 nm²) that is 30 Å high. Those atoms and that height are the full layer's.", "dft": "Plane-wave PAW DFT, with a cutoff of 540 eV (around which the plane waves fade out), the Γ point alone, Gaussian smearing of 0.01 eV and a dipole correction. Each gas is one molecule in a box, at the same cutoff. Structures were converged on r²SCAN+rVV10's own forces, to 0.05 eV/Å, or at worst 0.1, unless a doubt says otherwise, by our optimiser, in which a learned potential only chooses the next point. Each energy is then a single point with a search for lower electronic states, magnetic ones included. The values in HSE06-D3(BJ), optB88-vdW and rev-vdW-DF2 are such single points on r²SCAN+rVV10's structures, and not those methods' own minima or saddles.", "search": "The structures were proposed by the potential PET-MAD (PET-MAD-S 1.6, learned from r²SCAN without spin), with D3(BJ) added. For binding, the whole precursor was dropped on the layer from up to 32 starts, and the lowest were briefly annealed with the layer. A reaction's own start counts as bound too, unless the potential's way in to it has a hump that would hinder it. A lower start behind such a hump is noted, or listed as a reaction if it binds by over 1.8 eV. Each search's energies count from the lowest, in DFT, of a few forms of the layer alone, among them any lower one that it had itself made. These reactions were searched, unless a note says otherwise: the sort that is fastest on the clean face and up to two others, at the roomiest places that the layer leaves, and the likeliest of a few sorts of attack on the inhibitor. For each, the precursor was lowered into the layer from up to 32 starts, held with its bonds half made, and annealed. The lowest structures were climbed to saddles, or scanned along those bonds. Where the top was low, the precursor was also drawn back out by stages, to look for a higher point on its way in. DFT then converged the best path's top and its products, but didn't follow the path between them. A saddle has a negative curvature in DFT along the reacting bonds, and may have soft unstable motions besides. Where none was reached, the top is a structure that springs held, without the springs' energy, which can lie above or below the true saddle. Where the way in has a top too, the values are for the one whose free energy at 500 K is estimated to be higher, and each rate takes whichever is higher by its own method and temperature. A second learned potential also annealed some of the best structures, and its structure is used where DFT found that clearly lower. A lower pose or path, or another reaction altogether, may exist.", "states": "All of these are r²SCAN+rVV10's, unless a key names another method. An atom's number is its place in the cell, and a bonded neighbour is any atom within about 1.3 times the sum of the covalent radii, which at a saddle can be a mere contact. Energies count from the surface before the step, with any arriving gas far away. A slab's gap and edges are those of the whole thin slab at its k-points, surface states and underside included, so they aren't the material's own. The dipole is the whole cell's, and is positive where its positive end is on top. The room above a site is the mean distance to the inhibitors' nearest heavy atom from points 1.5, 3 and 4.5 Å above it, each counted up to 6 Å. Positions are those of the precursor and the atoms that hold it, with the vacuum along +z.", "rates": "Rates are by transition-state theory, from each named method's energies on r²SCAN+rVV10's structures, with a value for each temperature. The spread is the range of the methods' logarithms. rev-vdW-DF2 and optB88-vdW are close kin, so their agreement shows little. Gases are ideal, with their translation, rigid rotation, symmetry number and spin. Calculated vibrations are r²SCAN+rVV10's harmonic ones, of the whole molecule and of the surface's light atoms that it engages. A small imaginary one counts as real, and any under 50 cm⁻¹ is raised to that. Vibrations from the clean face are r²SCAN+rVV10's harmonic ones for the same sort of state without the inhibitor, so they leave out any entropy that crowding takes. Estimated vibrations come from a rule of ours, which turns a gas's rigid motions into soft vibrations and is fitted to calculated ones, so their prefactors are only typical ones. On 919 calculated states, most of them outside that fit, it misses the free energy's thermal part by 12% on average (about 13-fold in a rate at 280 °C), and by far more with bulky ligands, so it's shifted to match a like calculated state where there is one. Every site is taken to cover 0.2 nm², to match the calculated one, to ignore its neighbours and to trap each molecule that strikes it while it's empty. Desorption follows from that by detailed balance. “At once” marks a constant over kT/h, about 10¹³ s⁻¹, where this theory fails and no spread is given. A reaction's rate is how fast an unreacted site is converted for good, if that were its only reaction. A product can fall back until its by-product leaves, or until a further step uses it up, which is assumed to take a second. Only the time that a site spends unreacted is counted, so a rate can exceed that step's. The rate includes the wait for a molecule, so it can't exceed the collisions, and methods that all reach that limit may still differ on the barrier. Tunnelling, other conformers and a weakly bound molecule's free gliding are left out, so the spread isn't the whole error. These are single steps on an ideal face, and not rates of growth."}, "known_errors": ["This method's transition states missed our check against measurements: r²SCAN+rVV10 put 18 of 19, mostly of small molecules on silicon and metals, lower against the gas than experiments do, and was off by 0.38 eV on average (76% of their mean size, or 3.7 decades in a rate at 250 °C), and rev-vdW-DF2 by 0.30 eV (59%). A second check judged r²SCAN+rVV10's mean errors by pass marks that we fixed beforehand. Its measurements are mostly of small molecules, and its desorptions mostly of weakly bound ones, near 200 K. The 55 free-energy barriers to desorption from metals were 22% off, mostly too high, which passes, but is no better than guessing one value for all (rev-vdW-DF2 was 30% off, mostly too low, and misses). Without Au and Ag r²SCAN+rVV10's error is 32%, which would miss. The 31 on bare oxides and graphite were 18% off, which passes (rev-vdW-DF2 was 29% off, and misses). The 20 prefactors of desorption were 1.5 decades off, mostly too high, which only just passes, but is no better than guessing one value for all. The 16 free-energy barriers to a first reaction on metals were 26% off, mostly too low, which misses (rev-vdW-DF2 was 26% off, mostly too low, and misses). The 14 free-energy barriers to a layer's decomposition on metals were 51% off, mostly too high, which misses, and is no better than guessing one value for all (rev-vdW-DF2 was 50% off, and misses). The worst was four times too high, in a perfect layer that left its fragments no free site, and 3 more layers gave no value. The 10 chances that a precursor reacts at a collision were 4.2 decades off, too high in 8, which misses, and is no better than guessing one value for all (rev-vdW-DF2 was 4.0 decades off, too high in 8, and misses). About half of those references are our estimates from the dose that saturates a face, whereas the calculation is for its best site. The 12 chances that H₂ or CH₄ reacts at a collision with a metal were 1.6 decades off, too high in 12, which passes (rev-vdW-DF2 was 1.0 decades off, too high in 10, and passes). The 43 full layers' densities were 27% off, which misses. On metals the outcome was right for 42 of 43 molecules that react on heating, and 18 of 27 that leave whole, which misses. Another 5 of its slowest cases hadn't ended. No rate was checked for a precursor of Mo, Ru or Hf, on a native oxide, or for any precursor on a layer.", "The layer is one packing in a small periodic cell, on an ideal slab, and a missing molecule repeats in every cell. A real layer has a range of gaps, and boundaries and dirt, and can spread aside to make room. A co-reactant can also change it, as by hydrolysing a silane's remaining ligands. So these numbers don't say whether a real film grows. No barrier in a layer has been checked against a measurement.", "Forty cases on layers were searched again, from another seed and with twice the effort. In r²SCAN+rVV10, 76 bound states moved by 0.06 eV on average (5% of the binding), and three were lower by 0.2 to 0.9 eV. 126 reactions' tops moved by 0.15 eV (13% of their mean distance from the gas's level): 12 were lower by 0.2 to 1.3 eV, and 14 higher by 0.2 to 1.0. So the fastest rate at 250 °C moved over a hundredfold on 17 of 75 faces. Both searches share their potentials and their rules for sites, and can miss the same path.", "Outside the rates, energies are electronic ones, extrapolated to no smearing, with no zero-point, thermal or entropy terms and no spin–orbit coupling. They hold for this slab and coverage, and the slab's size wasn't varied for this case.", "These are calculated steps on ideal slabs, and no forecast of whether or where a film grows, even where the methods agree. A rule that we built on such steps called 22 of 50 published cases of selective deposition rightly (44%), where always saying “no selectivity” gets 25."], "on_the_full_layer": {"the_layer_alone": {"room_above_the_roomiest_site_Å": 3.8, "gap_eV": {"r²SCAN+rVV10": 1.14, "HSE06-D3(BJ)": 1.92}, "band_edges_from_the_vacuum_eV": {"r²SCAN+rVV10": {"highest_filled": -5.13, "lowest_empty": -3.99}, "HSE06-D3(BJ)": {"highest_filled": -5.51, "lowest_empty": -3.59}}, "dipole_e_Å": 0.79}, "binding": {"value": {"quantity": "adsorption energy of the whole precursor, which is negative where it binds", "eV": {"r²SCAN+rVV10": -1.46, "HSE06-D3(BJ)": -1.57, "optB88-vdW": -1.48, "rev-vdW-DF2": -1.19}, "agreement": "The slab's 4 methods with dispersion agree on the sign, and span 0.38 eV, or 26% of r²SCAN+rVV10's value."}, "held_by": "bonding of its O to the face's Ti, bonding of its Mo to an inhibitor's N and hydrogen bonding of its Cl to an inhibitor's H", "shortest_distances_Å": {"its Cl to an inhibitor's H": 2.58, "its Mo to an inhibitor's N": 2.19, "its O to the face's Ti": 2.01}, "height_of_its_Mo_above_the_undisturbed_layer's_highest_heavy_atom_Å": -2.0, "bader_charge_of_the_bound_molecule_e": -0.2}, "reactions": [{"sort": "exchange of its Cl with the face's O–H", "equation": "O–H* + MoO₂Cl₂ → O–MoO₂Cl* + HCl", "outcome": "DFT converged a saddle, which in the learned potential leads from the whole precursor to the products. On the way in between the inhibitors, the potential found no hump that lay above both its own top of the reaction and a level 1.1 eV under the gas.", "values": [{"quantity": "energy of the saddle, from the layer and the gas apart", "eV": {"r²SCAN+rVV10": -0.92, "HSE06-D3(BJ)": -1.26, "optB88-vdW": -1.0, "rev-vdW-DF2": -0.75}, "agreement": "The slab's 4 methods with dispersion agree on the sign, and span 0.51 eV, or 55% of r²SCAN+rVV10's value."}, {"quantity": "barrier, from the bound precursor to the saddle", "eV": {"r²SCAN+rVV10": 0.55, "HSE06-D3(BJ)": 0.32, "optB88-vdW": 0.47, "rev-vdW-DF2": 0.44}, "agreement": "The slab's 4 methods with dispersion span 0.23 eV, or 42% of r²SCAN+rVV10's value."}, {"quantity": "that top less the same reaction's on the clean face, each from its own reactants apart, in its own cell and at its own best site, which needn't be the same one", "eV": {"r²SCAN+rVV10": -0.05, "HSE06-D3(BJ)": -0.19, "optB88-vdW": -0.23, "rev-vdW-DF2": -0.13}, "agreement": "The slab's 4 methods with dispersion agree on the sign, and span 0.18 eV, about a value near zero."}, {"quantity": "reaction energy with all the products on the surface, from the layer and the gas apart", "eV": {"r²SCAN+rVV10": -1.03, "HSE06-D3(BJ)": -1.4, "optB88-vdW": -1.15, "rev-vdW-DF2": -0.85}, "agreement": "The slab's 4 methods with dispersion agree on the sign, and span 0.55 eV, or 53% of r²SCAN+rVV10's value."}, {"quantity": "reaction energy with its last product in the gas, from the layer and the gas apart", "eV": {"r²SCAN+rVV10": -0.48, "HSE06-D3(BJ)": -0.86, "optB88-vdW": -0.56, "rev-vdW-DF2": -0.37}, "agreement": "The slab's 4 methods with dispersion agree on the sign, and span 0.49 eV, or 102% of r²SCAN+rVV10's value."}], "states": [{"state": "the reaction's top", "energy_eV": -0.92, "lengths_Å": {"H109–Cl165": 1.42, "Mo162–O71": 2.07, "O50–H109": 1.39, "Mo162–Cl165": 3.76}, "height_of_its_Mo_above_the_undisturbed_layer's_highest_heavy_atom_Å": -2.9, "bonded_neighbours_Å": {"O50": "Ti55 1.82, Ti99 1.93", "O71": "Ti43 1.83, Ti99 2.07, Mo162 2.07", "H109": "Cl165 1.42", "Mo162": "O163 1.69, O164 1.69, O71 2.07, N110 2.18, Cl166 2.31", "Cl165": "H109 1.42, Ti99 2.87"}, "bader_charges_e": {"O50": -1.14, "O71": -1.19, "H109": 0.47, "Mo162": 2.57, "Cl165": -0.52}, "gap_eV": {"r²SCAN+rVV10": 1.17, "HSE06-D3(BJ)": 1.97}, "dipole_e_Å": 0.61}, {"state": "the products on the surface", "energy_eV": -1.03, "lengths_Å": {"H109–Cl165": 1.3, "Mo162–O71": 2.09, "O50–H109": 2.6, "Mo162–Cl165": 3.76}, "height_of_its_Mo_above_the_undisturbed_layer's_highest_heavy_atom_Å": -3.0, "bonded_neighbours_Å": {"O50": "Ti55 1.77, Ti99 1.86", "O71": "Ti43 1.82, Ti99 2.06, Mo162 2.09", "H109": "Cl165 1.30", "Mo162": "O163 1.69, O164 1.69, O71 2.09, N110 2.16, Cl166 2.31", "Cl165": "H109 1.30"}, "bader_charges_e": {"O50": -1.09, "O71": -1.19, "H109": 0.36, "Mo162": 2.57, "Cl165": -0.35}, "gap_eV": {"r²SCAN+rVV10": 1.28, "HSE06-D3(BJ)": 2.07}, "dipole_e_Å": 0.62}, {"state": "the surface without what leaves", "energy_eV": -0.48, "lengths_Å": {"Mo162–O71": 2.08}, "height_of_its_Mo_above_the_undisturbed_layer's_highest_heavy_atom_Å": -2.9, "bonded_neighbours_Å": {"O50": "Ti55 1.79, Ti99 1.85", "O71": "Ti43 1.85, Ti99 2.04, Mo162 2.08", "Mo162": "O163 1.69, O164 1.70, O71 2.08, N110 2.15, Cl166 2.31"}, "bader_charges_e": {"O50": -1.09, "O71": -1.19, "Mo162": 2.57}, "gap_eV": {"r²SCAN+rVV10": 1.31, "HSE06-D3(BJ)": 2.12}, "dipole_e_Å": 0.74}], "positions_Å": {"the reaction's top": "Ti43 -3.00 6.46 14.36; O50 0.63 6.98 13.88; Ti55 1.51 7.28 12.32; O71 -1.75 6.90 15.62; Ti99 -0.16 8.16 15.19; H109 1.09 6.21 14.95; N110 -0.73 8.49 17.24; Mo162 -2.12 6.86 17.66; O163 -1.72 5.24 17.84; O164 -3.79 7.00 17.44; Cl165 1.28 5.96 16.33; Cl166 -1.87 7.61 19.83"}}, {"sort": "an attack at the N that anchors the inhibitor, with a ligand going to the face's Ti", "equation": "[C₆H₆N]* + MoO₂Cl₂ → Cl* + [C₆H₆N]MoO₂Cl", "outcome": "DFT converged a saddle, which in the learned potential leads from the whole precursor to the products. On the way in between the inhibitors, the potential found no hump that lay above both its own top of the reaction and a level 1.1 eV under the gas.", "doubts": ["Some of these results are doubtful; see the notes after them."], "values": [{"quantity": "energy of the saddle, from the layer and the gas apart", "eV": {"r²SCAN+rVV10": -0.61, "HSE06-D3(BJ)": -0.72, "optB88-vdW": -0.62, "rev-vdW-DF2": -0.35}, "agreement": "The slab's 4 methods with dispersion agree on the sign, and span 0.37 eV, or 61% of r²SCAN+rVV10's value."}, {"quantity": "barrier, from the bound precursor to the saddle", "eV": {"r²SCAN+rVV10": 0.86, "HSE06-D3(BJ)": 0.85, "optB88-vdW": 0.85, "rev-vdW-DF2": 0.84}, "agreement": "The slab's 4 methods with dispersion span 0.02 eV, or 2% of r²SCAN+rVV10's value."}, {"quantity": "reaction energy with all the products on the surface, from the layer and the gas apart", "eV": {"r²SCAN+rVV10": -1.18, "HSE06-D3(BJ)": -1.35, "optB88-vdW": -1.18, "rev-vdW-DF2": -0.86}, "agreement": "The slab's 4 methods with dispersion agree on the sign, and span 0.49 eV, or 42% of r²SCAN+rVV10's value."}, {"quantity": "reaction energy with its last product in the gas, from the layer and the gas apart", "eV": {"r²SCAN+rVV10": -0.08, "HSE06-D3(BJ)": 0.0, "optB88-vdW": 0.0, "rev-vdW-DF2": -0.14}, "agreement": "The slab's 4 methods with dispersion span 0.14 eV, about a value near zero."}], "states": [{"state": "the reaction's top", "energy_eV": -0.61, "lengths_Å": {"Mo162–N123": 3.62, "Cl165–Ti67": 3.12, "Mo162–Cl165": 2.37, "N123–Ti67": 1.93}, "height_of_its_Mo_above_the_undisturbed_layer's_highest_heavy_atom_Å": -2.8, "bonded_neighbours_Å": {"Ti67": "O38 1.79, O74 1.83, O24 1.94, N123 1.93", "N123": "H130 1.02, C124 1.38, Ti67 1.93", "Mo162": "O164 1.68, O163 1.69, O91 2.33, O85 2.43, Cl166 2.36, Cl165 2.37", "Cl165": "Mo162 2.37"}, "bader_charges_e": {"Ti67": 2.24, "N123": -1.28, "Mo162": 2.55, "Cl165": -0.56}, "gap_eV": {"r²SCAN+rVV10": 0.86, "HSE06-D3(BJ)": 1.59}, "dipole_e_Å": 0.54}, {"state": "the products on the surface", "energy_eV": -1.18, "lengths_Å": {"Mo162–N123": 2.15, "Cl165–Ti67": 2.29, "Mo162–Cl165": 3.77, "N123–Ti67": 2.27}, "height_of_its_Mo_above_the_undisturbed_layer's_highest_heavy_atom_Å": -3.1, "bonded_neighbours_Å": {"Ti67": "O38 1.77, O24 1.87, O74 1.93, N123 2.27, Cl165 2.29", "N123": "H130 1.02, C124 1.43, Mo162 2.15, Ti67 2.27", "Mo162": "O164 1.67, O163 1.69, O91 2.20, N123 2.15, Cl166 2.31", "Cl165": "Ti67 2.29"}, "bader_charges_e": {"Ti67": 2.25, "N123": -1.26, "Mo162": 2.53, "Cl165": -0.62}, "gap_eV": {"r²SCAN+rVV10": 0.87, "HSE06-D3(BJ)": 1.61}, "dipole_e_Å": 0.56}, {"state": "the surface without what leaves", "energy_eV": -0.08, "lengths_Å": {"Cl165–Ti67": 2.24}, "bonded_neighbours_Å": {"Ti67": "O38 1.79, O74 1.82, O24 1.82, Cl165 2.24", "Cl165": "Ti67 2.24"}, "bader_charges_e": {"Ti67": 2.23, "Cl165": -0.61}, "gap_eV": {"r²SCAN+rVV10": 1.03, "HSE06-D3(BJ)": 1.79}, "dipole_e_Å": 0.59}], "notes_on_the_results": {"doubts": ["Its saddle is so flat that the precursor's and the reacting atoms' vibrations show no unstable mode, so it may be only a shoulder."]}}], "not_searched": ["The clean face's reaction O–H* + MoO₂Cl₂ → O–MoOCl₂(OH)* wasn't searched here.", "The clean face's reaction MoO₂Cl₂ → MoO₂Cl* + Cl* wasn't searched here."], "rates": {"celsius": [250, 400, 550], "gas_pressure_Pa": 10, "log10_collisions_with_a_site_per_second": [4.2, 4.2, 4.1], "the_whole_molecule": {"vibrations": "estimated", "entropy_of_adsorption_J_per_mol_K_at_400_C_and_1_bar": -182, "desorption": {"log10_prefactor_per_second_at_400_C": 17.5, "arrhenius_activation_energy_eV_at_400_C": {"r²SCAN+rVV10": 1.45, "rev-vdW-DF2": 1.17, "optB88-vdW": 1.46, "HSE06-D3(BJ)": 1.56}, "log10_rate_constant_per_second": {"r²SCAN+rVV10": [3.5, 6.6, 8.6], "rev-vdW-DF2": [6.2, 8.7, 10.3], "optB88-vdW": [3.4, 6.5, 8.5], "HSE06-D3(BJ)": [2.4, 5.8, 7.9], "spread": [3.8, 2.9, 2.4]}}, "log10_share_of_sites_taken_if_it_did_not_react": {"r²SCAN+rVV10": [-0.1, -2.5, -4.5], "rev-vdW-DF2": [-1.9, -4.5, -6.2], "optB88-vdW": [-0.1, -2.4, -4.4], "HSE06-D3(BJ)": [0.0, -1.6, -3.8], "spread": [1.9, 2.9, 2.4]}}, "reactions": [{"equation": "O–H* + MoO₂Cl₂ → O–MoO₂Cl* + HCl", "vibrations": "calculated and from the clean face and estimated", "over_its_transition_state_from_the_bound_molecule": {"log10_prefactor_per_second_at_400_C": 13.2, "arrhenius_activation_energy_eV_at_400_C": {"r²SCAN+rVV10": 0.55, "rev-vdW-DF2": 0.44, "optB88-vdW": 0.48, "HSE06-D3(BJ)": 0.32}, "log10_rate_constant_per_second": {"r²SCAN+rVV10": [7.9, 9.1, 9.9], "rev-vdW-DF2": [9.0, 9.9, 10.5], "optB88-vdW": [8.7, 9.7, 10.3], "HSE06-D3(BJ)": [10.1, 10.8, 11.3], "spread": [2.2, 1.7, 1.4]}}, "log10_reverse_rate_constant_per_second": {"r²SCAN+rVV10": [12.2, 12.3, 12.4], "rev-vdW-DF2": [12.3, 12.4, 12.5], "optB88-vdW": [11.9, 12.1, 12.2], "HSE06-D3(BJ)": [12.0, 12.1, 12.2], "spread": [0.4, 0.3, 0.3]}, "desorption_of_its_by_product": {"log10_prefactor_per_second_at_400_C": 15.0, "arrhenius_activation_energy_eV_at_400_C": {"r²SCAN+rVV10": 0.45, "rev-vdW-DF2": 0.37, "optB88-vdW": 0.48, "HSE06-D3(BJ)": 0.43}, "log10_rate_constant_per_second": {"r²SCAN+rVV10": [10.7, 11.7, 12.3], "rev-vdW-DF2": [11.4, 12.3, 12.7], "optB88-vdW": [10.3, 11.4, 12.0], "HSE06-D3(BJ)": [10.8, 11.8, 12.3], "spread": [1.1, 0.9, 0.7]}}, "log10_chance_that_a_colliding_molecule_reacts_before_it_leaves": {"r²SCAN+rVV10": [0.0, 0.0, 0.0], "rev-vdW-DF2": [0.0, -0.1, -0.3], "optB88-vdW": [0.0, 0.0, 0.0], "HSE06-D3(BJ)": [0.0, 0.0, 0.0], "spread": [0.0, 0.1, 0.3]}, "log10_rate_per_site_per_second_if_it_were_the_only_reaction": {"r²SCAN+rVV10": [4.2, 4.2, 4.1], "rev-vdW-DF2": [4.2, 4.1, 3.8], "optB88-vdW": [4.2, 4.2, 4.1], "HSE06-D3(BJ)": [4.2, 4.2, 4.1], "spread": [0.0, 0.1, 0.3]}}, {"equation": "[C₆H₆N]* + MoO₂Cl₂ → Cl* + [C₆H₆N]MoO₂Cl, where the inhibitor's group is in square brackets", "vibrations": "estimated", "over_its_transition_state_from_the_bound_molecule": {"log10_prefactor_per_second_at_400_C": 13.2, "log10_rate_constant_per_second": {"r²SCAN+rVV10": [4.4, 6.4, 7.6], "rev-vdW-DF2": [4.6, 6.5, 7.8], "optB88-vdW": [4.5, 6.4, 7.7], "HSE06-D3(BJ)": [4.5, 6.4, 7.6], "spread": [0.2, 0.1, 0.2]}}, "log10_rate_per_site_per_second_if_it_were_the_only_reaction": {"r²SCAN+rVV10": [4.0, 3.7, 3.1], "rev-vdW-DF2": [2.7, 2.0, 1.6], "optB88-vdW": [3.8, 3.8, 3.2], "HSE06-D3(BJ)": [3.3, 4.0, 3.7], "spread": [1.3, 2.0, 2.1]}}]}}, "on_the_layer_with_one_molecule_missing": {"the_layer_alone": {"room_above_the_roomiest_site_Å": 4.8, "gap_eV": {"r²SCAN+rVV10": 1.1, "HSE06-D3(BJ)": 1.88}, "band_edges_from_the_vacuum_eV": {"r²SCAN+rVV10": {"highest_filled": -5.3, "lowest_empty": -4.2}, "HSE06-D3(BJ)": {"highest_filled": -5.7, "lowest_empty": -3.82}}, "dipole_e_Å": 0.62}, "binding": {"origin": "It was proposed on the full layer, and DFT began from that layer's structures less the missing molecule, since the search here had found nothing as low.", "value": {"quantity": "adsorption energy of the whole precursor, which is negative where it binds", "eV": {"r²SCAN+rVV10": -1.45, "HSE06-D3(BJ)": -1.56, "optB88-vdW": -1.45, "rev-vdW-DF2": -1.2}, "agreement": "The slab's 4 methods with dispersion agree on the sign, and span 0.36 eV, or 25% of r²SCAN+rVV10's value."}, "held_by": "bonding of its O to the face's Ti, bonding of its Mo to an inhibitor's N and hydrogen bonding of its Cl to an inhibitor's H", "shortest_distances_Å": {"its Cl to an inhibitor's H": 2.59, "its Mo to an inhibitor's N": 2.2, "its O to the face's Ti": 2.0}, "height_of_its_Mo_above_the_undisturbed_layer's_highest_heavy_atom_Å": -1.7, "bader_charge_of_the_bound_molecule_e": -0.17}, "reactions": [{"sort": "exchange of its Cl with the face's O–H", "equation": "O–H* + MoO₂Cl₂ → O–MoO₂Cl* + HCl"}, {"sort": "an attack at the N that anchors the inhibitor, with a ligand going to the face's Ti", "equation": "[C₆H₆N]* + MoO₂Cl₂ → Cl* + [C₆H₆N]MoO₂Cl"}, {"sort": "exchange of its Cl with the face's O–H, at another place", "equation": "O–H* + MoO₂Cl₂ → O–MoO₂Cl* + HCl"}], "not_searched": ["The clean face's reaction O–H* + MoO₂Cl₂ → O–MoOCl₂(OH)* wasn't searched here.", "The clean face's reaction MoO₂Cl₂ → MoO₂Cl* + Cl* wasn't searched here."], "rates": {"celsius": [250, 400, 550], "gas_pressure_Pa": 10, "log10_collisions_with_a_site_per_second": [4.2, 4.2, 4.1], "the_whole_molecule": {"vibrations": "estimated", "entropy_of_adsorption_J_per_mol_K_at_400_C_and_1_bar": -190, "desorption": {"log10_prefactor_per_second_at_400_C": 17.9, "arrhenius_activation_energy_eV_at_400_C": {"r²SCAN+rVV10": 1.43, "rev-vdW-DF2": 1.18, "optB88-vdW": 1.43, "HSE06-D3(BJ)": 1.54}, "log10_rate_constant_per_second": {"r²SCAN+rVV10": [4.1, 7.2, 9.1], "rev-vdW-DF2": [6.5, 9.1, 10.7], "optB88-vdW": [4.1, 7.2, 9.1], "HSE06-D3(BJ)": [3.0, 6.4, 8.4], "spread": [3.5, 2.7, 2.3]}}, "log10_share_of_sites_taken_if_it_did_not_react": {"r²SCAN+rVV10": [-0.2, -3.0, -5.0], "rev-vdW-DF2": [-2.3, -4.9, -6.5], "optB88-vdW": [-0.2, -3.0, -5.0], "HSE06-D3(BJ)": [0.0, -2.2, -4.3], "spread": [2.3, 2.7, 2.2]}}, "reactions": [{"equation": "O–H* + MoO₂Cl₂ → O–MoO₂Cl* + HCl"}, {"equation": "[C₆H₆N]* + MoO₂Cl₂ → Cl* + [C₆H₆N]MoO₂Cl, where the inhibitor's group is in square brackets", "vibrations": "estimated", "over_its_transition_state_from_the_bound_molecule": {"log10_prefactor_per_second_at_400_C": 13.2, "arrhenius_activation_energy_eV_at_400_C": {"r²SCAN+rVV10": 0.69, "rev-vdW-DF2": 0.66, "optB88-vdW": 0.69, "HSE06-D3(BJ)": 0.6}, "log10_rate_constant_per_second": {"r²SCAN+rVV10": [6.6, 8.1, 9.0], "rev-vdW-DF2": [6.9, 8.3, 9.2], "optB88-vdW": [6.6, 8.0, 9.0], "HSE06-D3(BJ)": [7.4, 8.7, 9.5], "spread": [0.8, 0.7, 0.5]}}, "log10_reverse_rate_constant_per_second": {"r²SCAN+rVV10": [8.1, 9.3, 10.0], "rev-vdW-DF2": [7.9, 9.1, 9.8], "optB88-vdW": [7.5, 8.8, 9.6], "HSE06-D3(BJ)": [8.6, 9.6, 10.3], "spread": [1.1, 0.8, 0.7]}, "desorption_of_its_by_product": {"log10_prefactor_per_second_at_400_C": 18.9, "arrhenius_activation_energy_eV_at_400_C": {"r²SCAN+rVV10": 1.0, "rev-vdW-DF2": 0.78, "optB88-vdW": 1.12, "HSE06-D3(BJ)": 1.12}, "log10_rate_constant_per_second": {"r²SCAN+rVV10": [9.2, 11.4, 12.7], "rev-vdW-DF2": [11.3, 13.0, "at once"], "optB88-vdW": [8.1, 10.5, 12.0], "HSE06-D3(BJ)": [8.1, 10.5, 12.0], "spread": [3.2, 2.5, null]}}, "log10_chance_that_a_colliding_molecule_reacts_before_it_leaves": {"r²SCAN+rVV10": [0.0, -0.1, -0.4], "rev-vdW-DF2": [-0.2, -0.9, -1.5], "optB88-vdW": [0.0, -0.1, -0.4], "HSE06-D3(BJ)": [0.0, 0.0, 0.0], "spread": [0.2, 0.9, 1.5]}, "log10_rate_per_site_per_second_if_it_were_the_only_reaction": {"r²SCAN+rVV10": [4.2, 4.1, 3.8], "rev-vdW-DF2": [4.0, 3.3, 2.6], "optB88-vdW": [4.2, 4.1, 3.7], "HSE06-D3(BJ)": [4.2, 4.2, 4.1], "spread": [0.2, 0.9, 1.5]}}, {"equation": "O–H* + MoO₂Cl₂ → O–MoO₂Cl* + HCl, at another place", "note": "A constrained structure stands in for its transition state, so its rate is rough.", "vibrations": "from the clean face and estimated", "over_its_transition_state_from_the_bound_molecule": {"log10_prefactor_per_second_at_400_C": 13.2, "log10_rate_constant_per_second": {"r²SCAN+rVV10": [1.9, 4.4, 6.0], "rev-vdW-DF2": [2.8, 5.1, 6.6], "optB88-vdW": [2.7, 5.1, 6.6], "HSE06-D3(BJ)": [1.9, 4.4, 6.0], "spread": [0.9, 0.7, 0.6]}}, "log10_rate_per_site_per_second_if_it_were_the_only_reaction": {"r²SCAN+rVV10": [0.5, 1.0, 0.9], "rev-vdW-DF2": [0.4, 0.2, 0.0], "optB88-vdW": [2.3, 2.0, 1.5], "HSE06-D3(BJ)": [1.8, 2.2, 1.7], "spread": [1.9, 2.0, 1.7]}}]}}, "notes_on_the_results": {"doubts": ["This is one patch of 1.5 nm² of one glass, whose sites differ from each other and from other patches'. It has a hollow about 5 Å deep. In r²SCAN+rVV10 its three water molecules gain 1.35, 1.05 and 0.44 eV in turn, so the last is too weakly bound to stay even in moist air, and the second would probably desorb in a hot, dry reactor."]}, "run_times": ["annealing of the layer with the learned potential PET-MAD and D3(BJ), 2 runs (150 to 161 atoms): 501 to 730 s each on 16 vCPUs (AMD EPYC, Intel Xeon).", "search for the precursor's poses on the layer with the learned potential PET-MAD and D3(BJ), 2 runs (155 to 166 atoms): 898 to 1,151 s each on 16 vCPUs (AMD EPYC).", "search for the precursor's reaction in the layer with the learned potential PET-MAD and D3(BJ), 5 runs (155 to 166 atoms): 2,979 to 5,537 s each on 16 vCPUs (AMD EPYC).", "r²SCAN+rVV10 relaxation of a molecule in the DFT code, with the learned potential PET-MAD choosing the steps, 4 runs (2 to 17 atoms): 15 to 67 s each on 8 vCPUs (AMD EPYC).", "r²SCAN+rVV10 single point of a molecule in the DFT code, with a search for lower electronic states, 4 runs (2 to 17 atoms): 16 to 148 s each on 8 vCPUs (AMD EPYC).", "r²SCAN+rVV10 relaxation, with the learned potential PET-MAD choosing the steps, 24 runs (138 to 166 atoms): 45 to 453 s each on 16 vCPUs (AMD EPYC, Intel Xeon).", "anneals by molecular dynamics, and relaxations with a learned potential, and not DFT, 8 runs (155 to 166 atoms): 76 to 181 s each on one shared H100.", "r²SCAN+rVV10 single point, with a search for lower electronic states, 20 runs (138 to 166 atoms): 245 to 556 s each on 16 vCPUs (AMD EPYC, Intel Xeon).", "r²SCAN+rVV10 search for a saddle in the DFT code, with the learned potential PET-MAD choosing the steps, 8 runs (155 to 166 atoms): 159 to 327 s each on 16 vCPUs (AMD EPYC, Intel Xeon).", "rev-vdW-DF2 single point, with a search for lower electronic states, 3 runs (150 to 161 atoms): 60 to 87 s each on 16 vCPUs (AMD EPYC).", "optB88-vdW single point, with a search for lower electronic states, 3 runs (150 to 161 atoms): 92 to 156 s each on 16 vCPUs (AMD EPYC, Intel Xeon).", "HSE06-D3(BJ) single point, with a search for lower electronic states, 2 runs (150 to 161 atoms): 20 to 21 s each on one H200.", "rev-vdW-DF2 single point of a molecule in the DFT code, with a search for lower electronic states, 4 runs (2 to 17 atoms): 15 to 66 s each on 8 vCPUs (AMD EPYC).", "optB88-vdW single point of a molecule in the DFT code, with a search for lower electronic states, 4 runs (2 to 17 atoms): 11 to 56 s each on 8 vCPUs (AMD EPYC).", "HSE06-D3(BJ) single point of a molecule in the DFT code, with a search for lower electronic states, 2 runs (2 to 5 atoms): 14 to 23 s each on 8 vCPUs (AMD EPYC).", "HSE06-D3(BJ) single point of a molecule in the DFT code, with a search for lower electronic states, 2 runs (17 atoms): 10 to 11 s each on one H200.", "rev-vdW-DF2 single points on 8 structures in the DFT code, with a search for lower electronic states (166 atoms): 833 s on 16 vCPUs (AMD EPYC).", "optB88-vdW single points on 8 structures in the DFT code, with a search for lower electronic states (166 atoms): 819 s on 16 vCPUs (AMD EPYC).", "HSE06-D3(BJ) single points on 8 structures in the DFT code, with a search for lower electronic states (166 atoms): 189 s on one H200.", "r²SCAN+rVV10 force constants by finite differences in the DFT code, 6 runs (150 to 166 atoms): 305 to 1,199 s each on 16 vCPUs (AMD EPYC).", "r²SCAN+rVV10 force constants by finite differences in the DFT code (5 atoms): 143 s on 8 vCPUs (AMD EPYC).", "rev-vdW-DF2 single points on 7 structures in the DFT code, with a search for lower electronic states (155 atoms): 589 s on 16 vCPUs (AMD EPYC).", "optB88-vdW single points on 7 structures in the DFT code, with a search for lower electronic states (155 atoms): 530 s on 16 vCPUs (AMD EPYC).", "HSE06-D3(BJ) single points on 7 structures in the DFT code, with a search for lower electronic states (155 atoms): 144 s on one H100.", "r²SCAN+rVV10 held relaxation, with the learned potential PET-MAD choosing the steps, 2 runs (155 atoms): 105 to 192 s each on 16 vCPUs (AMD EPYC).", "rev-vdW-DF2 single points on 9 structures in the DFT code, with a search for lower electronic states (155 atoms): 982 s on 16 vCPUs (Intel Xeon).", "optB88-vdW single points on 9 structures in the DFT code, with a search for lower electronic states (155 atoms): 833 s on 16 vCPUs (Intel Xeon).", "HSE06-D3(BJ) single points on 9 structures in the DFT code, with a search for lower electronic states (155 atoms): 211 s on one H200.", "HSE06-D3(BJ) single point, with a search for lower electronic states (155 atoms): 1,722 s on 16 vCPUs (Intel Xeon)."]}